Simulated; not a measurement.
{"formula": "Ho5Tl3", "space_group": "I4/mcm", "property": "Bader charges", "method": {"name": "r²SCAN, with Bader's analysis of the density", "program": "our DFT code", "known_error": "In our tests on ten compounds of lanthanides with 4f in the core, our DFT code's charge on the lanthanide was 0.03 to 0.08 e higher than VASP's, and no other element's differed by more."}, "notes": ["Sites are numbered by element in the order of the structure's list, and are given only where an element's atoms differ by 0.05 e or more.", "A Bader charge is not an oxidation state: in a salt it's usually smaller, and in an alloy it also counts how the atoms share the space.", "Our own script averages the atoms' charges, and gives any maximum of the density on a bond between two like atoms of a non-metal or metalloid to those atoms.", "Electrons between the atoms, as in an electride, count as an atom's unless the density has a maximum there.", "The values leave out spin–orbit coupling.", "The remaining notes are on the crystal's structure and ground state.", "Ho is calculated as trivalent, with its 4f electrons held in the core, so their moment and levels are left out. Its PAW file is pslibrary's, regenerated with an added f projector that was set by agreement with VASP.", "The ground state's values with spin–orbit coupling are our DFT code's without it, plus the changes that VASP finds in r²SCAN, since our DFT code can't add it with our PAW files that hold 4f electrons in the core."], "values": {"mean_charges_e": {"Ho": 1.28, "Tl": -2.09}, "charges_of_unlike_sites_e": {"Ho1": 1.44, "Ho2": 1.24, "Tl1": -2.38, "Tl2": -1.95}, "mean_basin_volumes_Å3": {"Ho": 21.4, "Tl": 39.1}, "electrons_outside_the_atoms_per_formula_unit": null}, "structure": {"cell": {"a": 7.97, "c": 14.207}, "sites": [["Ho", "4c", 0, 0, 0], ["Ho", "16l", 0.1609, 0.6609, 0.1509], ["Tl", "4a", 0, 0, 0.25], ["Tl", "8h", 0.3651, 0.8651, 0]], "relaxed_in": "r²SCAN", "starting_structure": "a calculated one from the Materials Project"}, "ground_state": {"method": "r²SCAN", "program": "our DFT code", "energy_above_hull_meV_per_atom": 30, "magnetic_order_without_4f_moments": "none"}, "notes_on_the_results": {"notes": ["The density has maxima away from the nuclei, whose electrons belong to no atom.", "Some maxima of the density away from the nuclei are so faint that a small change of the density could remove them, so we give no value for the electrons outside the atoms. Summed over a formula unit's atoms, the charges equal the number of those electrons, so the mean charges share that doubt.", "The remaining notes are on the crystal's structure and ground state.", "Another structure of this formula, one from the Materials Project in space group P6_3/mcm, lies 18 meV per atom below the crystal.", "Its lanthanide's own metal may have a lower magnetic order or stacking than we have counted, which could raise the energy above the hull slightly.", "In r²SCAN the crystal came out without moments, but a metal with much Ho can have a lower state with weak 5d moments, as the element has. Its formation energy, and any height above the hull, would then be slightly too high."]}, "run_times": {"this_property": ["Our DFT code, r²SCAN single point with Bader charges (16 atoms, 200 k-points): 55 s on 4 vCPUs (AMD EPYC)."]}}